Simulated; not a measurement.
{"reaction": "Rh(hfac)(cod) → Rh(hfac) + cod", "what": "Loss of cod from (1,5-cyclooctadiene)(hexafluoroacetylacetonato)rhodium as a neutral molecule, in the gas", "ligands": {"hfac": "hexafluoroacetylacetonato", "cod": "1,5-cyclooctadiene"}, "about": "Each species is calculated as one uncharged molecule in vacuum, in its lowest form found, whatever its form in a real solid, liquid or vapour. Molecules are chosen to fill series, and some have never been made.", "series": ["Loss of cod from Rh(cod)Z as a neutral molecule, in the gas"], "method": {"program": "The DFT code, in Gaussian basis sets, with all electrons and scalar relativity (X2C).", "structures": "Shapes, conformers and spins were searched with the learned potential OrbMol-v2. The lowest few of each spin were then relaxed in PBE0-D3(BJ), which also gave the harmonic vibrations. That used x2c-TZVPPall on C and H, and the energies' basis on other atoms.", "energies": "Single points on those structures, each with a search for lower electronic states, in x2c-TZVPPall (quadruple zeta from K on) with added diffuse functions, and with no counterpoise correction. Open shells are unrestricted, and so is a singlet where that lowers it. Each species has the spin that is lowest in ωB97M-V, which is the main method. ωB97M(2) is a double hybrid. Its second-order term can fail badly for a partly filled d shell, above all in the first row.", "thermal_terms": "An ideal gas at 1 bar, of rigid rotors with PBE0-D3(BJ)'s unscaled harmonic vibrations. The entropy of modes under about 100 cm⁻¹ is damped by Grimme's formula. Only one conformer counts, so entropies and free energies of floppy molecules are rough. All the methods share these terms, and the spin–orbit shift.", "charges_and_bond_orders": "Intrinsic charges and spin populations come from the DFT code's own form of intrinsic atomic orbitals, and bond orders are Wiberg–Mayer indices in similar orbitals.", "spin_orbit_coupling": "Its shift is that of self-consistent two-component PBE0, in a triple-zeta basis with spin–orbit core potentials on heavy atoms. A light degenerate radical has its first-order lowering instead, and a free F, Cl or Br atom has its hydride's shift plus that lowering (an atom's from the DFT code's built-in PBE atom)."}, "check_against_measurements": "This reaction counts as unchecked, as the check had too few cases like it. On 25 measured binding enthalpies of neutral ligands (mostly CO on transition metals, and amines and ethers on group 13), ωB97M-V is off by a mean of 13 kJ/mol (12%), and misses the marks that were set beforehand.", "check_of_the_search": "Of 139 random reactions that were searched again, with 2.5 times the effort and other random starts, 0 of 263 species and 2 of 32 saddles came out over 4 kJ/mol lower. The largest fall in a barrier was 41 kJ/mol (13%). The reaction enthalpies moved by a mean of 0.1 kJ/mol (0.04%). That leaves out 1 whose repeat hadn't ended.", "doubts": ["Some of these results are doubtful; see the notes after them."], "products_less_reactants": {"enthalpy_at_298_K_kJ_per_mol": {"ωB97M-V": 352.0, "PBE0-D3(BJ)": 372.9, "r²SCAN-D4": 409.2, "ωB97M(2)": 416.1}, "agreement": "The 4 values agree on its sign. They span 64 kJ/mol, or 18% of ωB97M-V's.", "its_parts_kJ_per_mol": {"ωB97M-V electronic energy": 361.5, "spin–orbit shift": -2.1, "PBE0-D3(BJ) zero-point energy": -10.3, "heating to 298 K": 2.9}, "PBE0-D3(BJ)_entropy_at_298_K_J_per_mol_K": 232, "ωB97M-V_Gibbs_energy_at_1_bar_kJ_per_mol": {"298 K": 283, "500 K": 235, "700 K": 188}, "D3(BJ)_dispersion's_part_of_PBE0's_value_kJ_per_mol": 23.0}, "the_broken_bond_in_PBE0-D3(BJ)": {"ligand": "cod", "binds": "by 4 of its 4 possible donor atoms", "distances_Å": {"Rh–C": [2.093, 2.093, 2.107, 2.107]}, "sum_of_those_bonds'_orders": 2.05, "ligand's_intrinsic_charge_e": -0.05, "ligand's_Bader_charge_e": 0.04, "electronic_energy_to_part_the_unrelaxed_fragments_kJ_per_mol": 473, "their_relaxation_afterwards_kJ_per_mol": {"the rest": -4, "the ligand": -86}}, "ceilings_on_the_rate": {"method": "A rough ceiling, as no path was searched: the equilibrium constant, times the rate at which the two products would rejoin if every collision of hard spheres 5 Å across did so, and at most kT/h. A barrier to rejoining, a change of spin or the need to line up makes the real rate lower, perhaps by powers of ten. It's the forward rate alone, in the high-pressure limit, so a small molecule at a reactor's pressure can be far slower, and a surface far faster. The rates aren't checked against measurements, and an error of 10 kJ/mol changes one 8-fold at 300 °C. The methods share their entropies, whose error can be tenfold too, and isn't in the spread.", "200 °C": {"log10_of_the_rate_per_s": {"ωB97M-V": -17.0, "PBE0-D3(BJ)": -19.3, "r²SCAN-D4": -23.3, "ωB97M(2)": -24.1}, "spread_across_methods_in_powers_of_ten": 7.1, "in_ωB97M-V": {"set_by": "the products' parting", "ΔH_kJ_per_mol": 351, "log10_of_the_prefactor_of_exp(−ΔH/RT)_per_s": 21.7}}, "300 °C": {"log10_of_the_rate_per_s": {"ωB97M-V": -10.2, "PBE0-D3(BJ)": -12.1, "r²SCAN-D4": -15.4, "ωB97M(2)": -16.1}, "spread_across_methods_in_powers_of_ten": 5.8, "in_ωB97M-V": {"set_by": "the products' parting", "ΔH_kJ_per_mol": 349, "log10_of_the_prefactor_of_exp(−ΔH/RT)_per_s": 21.6}}, "400 °C": {"log10_of_the_rate_per_s": {"ωB97M-V": -5.5, "PBE0-D3(BJ)": -7.1, "r²SCAN-D4": -9.9, "ωB97M(2)": -10.5}, "spread_across_methods_in_powers_of_ten": 5.0, "in_ωB97M-V": {"set_by": "the products' parting", "ΔH_kJ_per_mol": 348, "log10_of_the_prefactor_of_exp(−ΔH/RT)_per_s": 21.5}}}, "species": [{"species": "Rh(hfac)(cod)", "name": "(1,5-cyclooctadiene)(hexafluoroacetylacetonato)rhodium", "formula": "C13H13F6O2Rh", "spin": "singlet", "spins_tried": ["singlet", "triplet"], "starts_relaxed": {"by the learned potential": 54, "by DFT, until clearly higher": 4}, "in_PBE0-D3(BJ)": {"bonds_to_the_centre": [{"ligand": "hfac", "count": 1, "binds": "by 2 of its 2 possible donor atoms", "distances_Å": {"Rh–O": [2.054, 2.055]}, "sum_of_those_bonds'_orders": 0.63, "ligand's_intrinsic_charge_e": -0.59}, {"ligand": "cod", "count": 1, "binds": "by 4 of its 4 possible donor atoms", "distances_Å": {"Rh–C": [2.093, 2.093, 2.107, 2.107]}, "sum_of_those_bonds'_orders": 2.05, "ligand's_intrinsic_charge_e": -0.05}], "angles_degrees": {"O–Rh–O": [90], "O–Rh–cod": [135]}, "centre's_charge_e": {"intrinsic": 0.65, "Bader": 0.67}, "dipole_moment_D": 3.61, "highest_filled_level_eV": -6.47, "orbital_gap_eV": 4.02, "zero_point_energy_kJ_per_mol": 660.6, "entropy_at_298_K_J_per_mol_K": 608, "strongest_harmonic_infrared_bands_[cm⁻¹,km/mol]": [[1195, 469], [1222, 167], [1236, 493], [1283, 408], [1686, 387]], "atoms_Å": "Rh 0.000 0.000 0.000; F -4.608 0.934 0.255; C -3.905 1.794 -0.484; F -4.401 3.014 -0.271; F -4.103 1.492 -1.768; C -2.411 1.687 -0.140; O -1.951 0.542 -0.350; C -1.762 2.818 0.346; C -0.415 2.833 0.695; C 0.189 4.147 1.217; F 0.675 3.971 2.447; F 1.192 4.535 0.429; F -0.698 5.142 1.269; O 0.422 1.903 0.650; H -2.330 3.726 0.457; C 2.219 -1.110 -1.621; C 1.136 -2.180 -1.775; C -0.188 -1.720 -1.203; C -0.616 -1.998 0.098; C 0.180 -2.728 1.146; C 1.630 -2.243 1.228; C 1.746 -0.771 0.894; C 2.039 -0.278 -0.380; H 3.219 -1.561 -1.640; H 2.176 -0.433 -2.478; H 1.439 -3.111 -1.294; H 1.006 -2.416 -2.832; H -0.960 -1.479 -1.928; H -1.687 -1.962 0.278; H -0.309 -2.555 2.108; H 0.140 -3.811 0.975; H 2.014 -2.413 2.235; H 2.270 -2.820 0.560; H 1.954 -0.110 1.731; H 2.463 0.721 -0.432"}}, {"species": "Rh(hfac)", "name": "(hexafluoroacetylacetonato)rhodium", "formula": "C5HF6O2Rh", "spin": "triplet", "⟨S²⟩_in_ωB97M-V": 2.004, "spins_tried": ["singlet", "triplet", "quintet"], "electronic_energies_of_other_low_spins_over_this_one_kJ_per_mol": {"broken-symmetry singlet (a mixture of spins, with ⟨S²⟩ = 0.31 in ωB97M-V)": {"ωB97M-V": 4.4, "PBE0-D3(BJ)": 3.2, "r²SCAN-D4": -5.2, "ωB97M(2)": -7.2}}, "starts_relaxed": {"by the learned potential": 58, "by DFT, until clearly higher": 6}, "in_PBE0-D3(BJ)": {"bonds_to_the_centre": [{"ligand": "hfac", "count": 1, "binds": "by 2 of its 2 possible donor atoms", "distances_Å": {"Rh–O": [2.085, 2.085]}, "sum_of_those_bonds'_orders": 0.73, "ligand's_intrinsic_charge_e": -0.67}], "angles_degrees": {"O–Rh–O": [95]}, "centre's_charge_e": {"intrinsic": 0.67, "Bader": 0.72}, "centre's_intrinsic_spin_population": 1.84, "dipole_moment_D": 3.42, "highest_filled_level_eV": -6.63, "orbital_gap_eV": 3.58, "zero_point_energy_kJ_per_mol": 175.6, "entropy_at_298_K_J_per_mol_K": 491, "strongest_harmonic_infrared_bands_[cm⁻¹,km/mol]": [[1192, 665], [1222, 262], [1235, 416], [1286, 368], [1537, 311]], "atoms_Å": "Rh 0.000 0.000 0.000; F -2.095 -2.830 -3.978; C -1.619 -1.624 -3.663; F -2.586 -0.734 -3.891; F -0.609 -1.356 -4.492; C -1.143 -1.522 -2.202; O -0.703 -0.382 -1.926; C -1.255 -2.661 -1.402; C -0.882 -2.773 -0.061; C -1.095 -4.133 0.629; F -1.636 -5.051 -0.173; F 0.073 -4.611 1.063; F -1.898 -3.990 1.684; O -0.383 -1.923 0.711; H -1.671 -3.540 -1.865"}}, {"species": "cod", "name": "1,5-cyclooctadiene", "formula": "C8H12", "smiles": "C1=C\\CC/C=C\\CC/1", "spin": "singlet"}], "notes_on_the_results": {"doubts": ["Without the double hybrid the functionals' values of the reaction energy still span 57 kJ/mol, and no CCSD(T) decides between them.", "The methods disagree on the spin of Rh(hfac): the broken-symmetry singlet (a mixture of spins, with ⟨S²⟩ = 0.31 in ωB97M-V) is lower in r²SCAN-D4 and ωB97M(2). Every value is for the triplet."]}, "run_times": ["search over shapes, conformers and spins, with the learned potential OrbMol-v2, 3 runs (15 to 35 atoms): 30 to 435 s each on 4 vCPUs (AMD EPYC).", "PBE0-D3(BJ) relaxations and vibrations, in the DFT code (35 atoms): 1,273 s on 16 vCPUs (AMD EPYC).", "single points in four functionals, with PBE0's charges and bond orders, in the DFT code (35 atoms): 468 s on 16 vCPUs (AMD EPYC).", "PBE0-D3(BJ) relaxations and vibrations, in the DFT code, 2 runs (15 to 20 atoms): 44 to 2,978 s each on 8 vCPUs (AMD EPYC).", "single points in four functionals, with PBE0's charges and bond orders, in the DFT code, 3 runs (15 to 20 atoms): 51 to 1,409 s each on 8 vCPUs (AMD EPYC, Intel Xeon).", "PBE0 single points without and with spin–orbit coupling, in the DFT code (35 atoms): 62 s on 16 vCPUs (AMD EPYC).", "PBE0 single points without and with spin–orbit coupling, in the DFT code, 2 runs (15 to 20 atoms): 7 to 174 s each on 8 vCPUs (AMD EPYC).", "PBE0-D3(BJ) single points of the two unrelaxed fragments, in the DFT code (15 atoms): 27 s on 16 vCPUs (AMD EPYC)."]}